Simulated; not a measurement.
{"formula": "La2Ir3Sb4", "space_group": "Pnma", "property": "surface energy and work function", "of": {"face": "(1 0 0)", "termination": "half a plane of La, with Sb at 0.72 Å beneath it as cut"}, "method": {"name": "r²SCAN on a slab", "program": "dft", "known_error": "In our r²SCAN tests, work functions were 0.2 eV too low on average and up to 0.7 (37 faces of 16 crystals), and five elements' mean surface energies within 21% of measurement; compounds' are untested."}, "notes": ["The surface stress is rough: in our test on one face of a metal, it went from 0.8 to 1.9 N/m with the mesh and the thickness.", "The cut leaves half of one plane on each side, and a face that ends in a whole plane can have very different values.", "The cut breaks 15.7 La–Sb (3.34 to 3.80 Å), 11.8 La–Ir (3.32 to 3.43 Å) and 3.9 Ir–Sb (2.74 Å) bonds per nm², for the two new faces together.", "The slab is bare and stoichiometric. A learned potential (PET-OMat) chose its cut and starting positions, from which r²SCAN relaxed it. A reconstruction may have been missed, and no other thickness was tried.", "The values leave out spin–orbit coupling."], "values": {"surface_energy_J_per_m2": 0.94, "work_function_eV": 3.12, "tensile_surface_stress_averaged_over_directions_N_per_m": 1.7, "outer_atoms_move_out_from_slab_middle_A": {"La": -0.34}}, "structure": {"cell": {"a": 16.373, "b": 4.622, "c": 11.043}, "sites": [["La", "4c", 0.005, 0.25, 0.2483], ["La", "4c", 0.2497, 0.25, 0.0868], ["Ir", "4c", 0.0565, 0.25, 0.9657], ["Ir", "4c", 0.0916, 0.25, 0.5562], ["Ir", "4c", 0.3193, 0.25, 0.7773], ["Sb", "4c", 0.1517, 0.25, 0.7746], ["Sb", "4c", 0.2066, 0.25, 0.3846], ["Sb", "4c", 0.3963, 0.25, 0.5624], ["Sb", "4c", 0.4319, 0.25, 0.9493]], "relaxed_in": "r²SCAN", "starting_structure": "a calculated one from the Materials Project", "slab": {"atoms": 36, "thickness_A": 16.4, "surface_cell": {"a": 4.62, "b": 11.04, "gamma": 90.0}}}, "ground_state": {"method": "r²SCAN", "program": "dft", "energy_above_hull_meV_per_atom": 0, "magnetic_order": "none"}, "notes_on_the_results": {"notes": ["Another cut of this face gives 0.86 J/m², as the mean of its two sides."]}, "run_times": {"this_property": ["The learned potential PET-OMat, first guess at the structure, which DFT may not use (36 atoms): 14 s on 4 vCPUs (AMD EPYC).", "The learned potential PET-OMat, screening and relaxations of candidate slabs, 3 runs (at most 112 atoms): from 2.0 min (1 face) to 13 min (12 faces) on 16 vCPUs (AMD EPYC), summing to 17 min.", "r²SCAN relaxation in a fixed cell, 6 runs (cell with vacuum): from 66 s (36 atoms, 24 k-points, 7 steps) to 10 min (72 atoms, 16 k-points, 8 steps) on 16 vCPUs, summing to 22 min.", "r²SCAN single point, 9 runs: from 1.7 min (36 atoms, 60 k-points, cell with vacuum) to 5.2 min (72 atoms, 36 k-points, cell with vacuum) on 16 vCPUs (Intel Xeon), summing to 26 min.", "Together these used 17 vCPU-hours.", "These runs were for 6 cuts of its faces together."]}}